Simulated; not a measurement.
{"formula": "CaYbBr4", "space_group": "C2/m", "property": "refractive index and optical absorption", "method": {"name": "r²SCAN with spin–orbit coupling, by independent particles, with the shift that would give HSE06's gap without the coupling, and without excitons, local fields or phonons", "program": "dft", "known_error": "We have no test on compounds of ytterbium, and in our tests on 54 other crystals with direct gaps over 1.2 eV, it missed the refractive index measured below the gap by 3% on average."}, "notes": ["Each transition is smeared by 0.1 eV, which limits how well an onset is placed.", "HSE06 puts ytterbium's filled 4f levels too high, so a gap that starts from them is too narrow, and far too narrow with the coupling.", "The remaining notes are on the crystal's structure and ground state.", "r²SCAN binds trivalent Yb too weakly, by about 0.6 eV for each Yb atom beyond its usual error, and divalent YbCl₂ by 0.4, in our tests against measurement.", "r²SCAN puts ytterbium's filled 4f states too high, so the real gap may be much wider than r²SCAN's.", "With spin–orbit coupling a gap in r²SCAN+rVV10 is usually too narrow, so it needn't be nearer the real one than the gap without."], "caution": "Some of these results are doubtful; see the notes after them.", "structure": {"cell": {"a": 14.487, "b": 4.191, "c": 7.26, "beta": 120.07}, "sites": [["Ca", "2a", 0, 0, 0], ["Yb", "2d", 0, 0.5, 0.5], ["Br", "4i", 0.1259, 0, 0.4603], ["Br", "4i", 0.3744, 0, 0.0421]], "relaxed_in": "r²SCAN+rVV10", "starting_structure": "a calculated one from the Open Quantum Materials Database"}, "values": {"refractive_index_at_long_wavelengths": 1.8, "electronic_permittivity": 3.23, "refractive_index_at_589_nm": 1.87, "refractive_index_at_589_nm_by_polarisation": {"perpendicular to the bc plane": 1.76, "along b": 1.91, "along c": 1.92}, "birefringence_at_long_wavelengths": 0.102, "birefringence_at_589_nm": 0.154, "abbe_number": 9.6, "onset_of_direct_absorption_at_1_per_μm_eV": 2.8, "onset_above_band_gap_eV": 0.01, "onset_of_direct_absorption_at_10_per_μm_eV": 3.04, "direct_absorption_at_589_nm_per_μm": 0, "efficiency_of_an_ideal_solar_cell_0.5_μm_thick_by_direct_absorption_percent": 7.0}, "ground_state": {"method": "r²SCAN+rVV10", "program": "dft", "energy_above_hull_meV_per_atom": 1, "magnetic_order": "none"}, "notes_on_the_results": {"notes": ["The shift to HSE06's gap, of 2.26 eV, is probably set by d or f levels. It would then be false for the other transitions, and this spectrum far from the real one.", "Every transition is moved up by 2.26 eV, which without the coupling would make the least direct gap 3.30 eV, as in HSE06. The coupling narrows r²SCAN's least direct gap by 0.50 eV, to 0.55 eV, which the shift makes 2.80 eV. It narrows r²SCAN's band gap by 0.49 eV, and the same change turns the 3.29 eV in HSE06 into 2.80 eV.", "Some polarisation reaches 1 per μm at 2.80 eV, and at 2.90 eV all of them do, a spread of 0.10 eV. The first polarisation lies along b and the last perpendicular to the bc plane, 90° apart.", "Up to 10 eV, the mean ε₂, smoothed by 0.1 eV, has peaks of 1.2 at 3.1 eV, 0.49 at 4.5 eV and 4.5 at 8.7 eV.", "Sunlight (AM1.5G) offers 3.1 mA/cm² above the band gap of 2.80 eV, of which a film 500 nm thick on a mirror, with no reflection at its front, absorbs 3.1. With only the radiative loss of a perfect absorber with that gap, a film's efficiency would be 7.0%. That is as uncertain as the absorption near the edge.", "Without the coupling, by the same functional and shift, absorption would reach 1 per μm at 3.30 eV, which is 0.01 eV above its band gap of 3.29 eV; the spread between polarisations would be 0.11 eV; the index at 589 nm would be 1.82; the Abbe number would be 20.7; a film's efficiency would be 2.2%.", "Local fields would lower the index and the absorption most for light polarised perpendicular to its layers. In our tests on four layered semiconductors, that index less the one within the layers was 0.2 to 0.6 too high, so a large birefringence may be half the real one, and a small one many times too small or of the wrong sign. The shift exceeds the unshifted direct gap with the coupling, so the strength of the absorption near the edge is uncertain. r²SCAN misplaces the f levels of Yb, so the transitions from or to them are unreliable.", "HSE06's own gap with the coupling is 2.67 eV, where this spectrum takes 2.80."]}, "run_times": {"this_property": ["r²SCAN single point, 2 runs (6 atoms): 7 s (48 k-points) and 13 s (225 k-points) on 4 vCPUs (Intel Xeon).", "r²SCAN single point with band energies, 2 runs (6 atoms, 48 k-points): 11 s (bands at 32 k-points) and 25 s (bands at 106 k-points) on 4 vCPUs (Intel Xeon).", "HSE06 single point with band energies (6 atoms, 108 k-points, bands at 6 k-points): 88 s on 16 vCPUs (AMD EPYC).", "r²SCAN+SOC single point with band energies (6 atoms, 48 k-points, with a search for the band edges over many further k-points): 13 s on 16 vCPUs (Intel Xeon).", "r²SCAN+SOC single point with independent-particle optics (6 atoms, 384 k-points, 3,072-point k-mesh for the optics, 88 empty bands): 46 min on 16 vCPUs (Intel Xeon).", "r²SCAN single point with independent-particle optics (6 atoms, 384 k-points, 3,072-point k-mesh for the optics, 75 bands): 67 s on 16 vCPUs (Intel Xeon).", "r²SCAN single point with independent-particle optics (6 atoms, 96 k-points, 48-point k-mesh for the optics, 75 bands, k·p interpolation between the k-points): 37 s on 4 vCPUs (Intel Xeon).", "Together these used 13 vCPU-hours."]}}